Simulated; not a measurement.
{"formula": "La3NTe3", "space_group": "P2_1/c", "property": "relaxed structure and formation energy", "method": {"name": "r²SCAN+rVV10", "program": "dft"}, "notes": ["A learned potential took the relaxation's first steps, and DFT finished it. No distortion of lower symmetry was looked for, except any that an order of spins or orbitals brings, so the crystal may be unstable against one.", "The values with spin–orbit coupling rest on a further run, with no atom moved. All the others leave it out.", "The hull is built from a list of measured and predicted phases of these elements, in the same method. Most of those were relaxed by a learned potential and then loosely by DFT, which in a few left the potential's cell as it was.", "A label such as La1 counts that element's sites, in the structure's order.", "The formation energy is relative to double hcp La, N₂ molecules and trigonal Te.", "The gap in r²SCAN+rVV10 is typically 20 to 30% too narrow, by our tests.", "With spin–orbit coupling a gap in r²SCAN+rVV10 is usually too narrow, so it needn't be nearer the real one than the gap without."], "caution": "Some of these results are doubtful; see the notes after them.", "structure": {"cell": {"a": 8.596, "b": 12.649, "c": 8.691, "beta": 107.2}, "sites": [["La", "4e", 0.1094, 0.0221, 0.3538], ["La", "4e", 0.2769, 0.6928, 0.1998], ["La", "4e", 0.3278, 0.103, 0.7974], ["N", "4e", 0.1685, 0.5259, 0.1271], ["Te", "4e", -0.0023, 0.7336, 0.8459], ["Te", "4e", 0.2873, 0.547, 0.5714], ["Te", "4e", 0.4538, 0.1734, 0.4962]], "relaxed_in": "r²SCAN+rVV10", "before_relaxation": {"source": "a guess, made by putting other elements into another crystal's structure, and relaxing or resizing it with learned potentials", "space_group": "P2_1/c", "cell": {"a": 8.662, "b": 12.722, "c": 8.717, "beta": 107.68}, "sites": [["La", "4e", 0.1063, 0.0247, 0.352], ["La", "4e", 0.2763, 0.6931, 0.1918], ["La", "4e", 0.3285, 0.1014, 0.7966], ["N", "4e", 0.1713, 0.5263, 0.1241], ["Te", "4e", 0.0016, 0.7291, 0.8355], ["Te", "4e", 0.2826, 0.5471, 0.5684], ["Te", "4e", 0.4529, 0.1778, 0.5002]]}}, "values": {"formation_energy_eV_per_atom": -1.882, "energy_above_hull_meV_per_atom": 29, "cohesive_energy_eV_per_atom": 5.45, "band_gap_eV": 1.57, "gap_is_direct": true, "least_direct_gap_eV": 1.57, "density_g_per_cm3": 5.99, "volume_Å3_per_atom": 32.24, "magnetic_order": "none", "formation_energy_with_spin_orbit_eV_per_atom": -1.878, "band_gap_with_spin_orbit_eV": 1.44, "least_direct_gap_with_spin_orbit_eV": 1.44, "dimensions_of_bonding": 3, "is_polar": false, "nearest_neighbours_Å": {"La–N": 2.32, "La–Te": 3.14}, "neighbours": {"La1": "2 N at 2.36 and 2.44 Å (82° apart) and 4 Te (2 at 3.37, 1 at 3.43 and 1 at 3.53 Å) [LaN₂Te₄ trigonal prism; 1 more Te at 4.03 Å]", "La2": "1 N at 2.32 Å and 6 Te at 3.17 to 3.70 Å", "La3": "1 N at 2.35 Å and 5 Te at 3.14 to 3.32 Å", "N": "4 La at 2.32 to 2.44 Å", "Te1 and Te3": "5 La at 3.17 to 3.53 Å", "Te2": "5 La at 3.14 to 3.70 Å"}, "shortest_distances_of_other_pairs_Å": {"La–La": 3.63}, "lowest_mixture_of_other_formulas": [{"formula": "La4N2Te3", "space_group": "Pnma", "share_of_atoms": 0.643, "formation_energy_eV_per_atom": -1.927, "structure_is_from": "the Materials Project"}, {"formula": "La2Te3", "space_group": "Pnma", "share_of_atoms": 0.357, "formation_energy_eV_per_atom": -1.885, "structure_is_by_analogy": true}], "energy_above_that_mixture_meV_per_atom": 29}, "notes_on_the_results": {"notes": ["Through its 2 N and 4 Te, La1 shares edges with 7 La, and corners with 8 La (La–Te–La 116 to 152°). Through its 1 N and 6 Te, La2 shares faces with 3 La, edges with 5 La, and corners with 8 La. Through its 1 N and 5 Te, La3 shares a face with 1 La, edges with 6 La, and corners with 8 La (La–Te–La 116 to 154°).", "Another structure of this formula, one built by analogy with a form of La₃NS₃, in space group Pnma, lies 7 meV per atom above the crystal.", "No moments survive from a start with parallel spins.", "The band gap is direct, at Γ.", "Its band edges weren't searched for again with spin–orbit coupling, so its gap with that may be too wide."], "on_the_method": {"known_error": "On compounds with a large volume per atom in our tests, it missed measured formation enthalpies by 0.06 eV per atom and volumes by 1.7% on average. Its competing phases and elements may have used any of our builds. Put on one zero, their energies agreed within 0.13 meV per atom in nine of ten, but about one magnetic run in fifty ended in another state."}}, "run_times": {"relaxation_and_ground_state": ["The learned potential PET-MAD, first guess at the structure, which DFT may not use (28 atoms): 11 s on 4 vCPUs (Intel Xeon).", "r²SCAN+rVV10 single point, 2 runs (28 atoms): 11 s (12 k-points, spin-polarised) and 33 s (48 k-points) on 16 vCPUs.", "r²SCAN+rVV10 single point (28 atoms, 8 k-points): 27 s on 4 vCPUs (Intel Xeon).", "r²SCAN+rVV10 relaxation (28 atoms, 12 k-points, 6 steps): 45 s on 16 vCPUs (Intel Xeon).", "r²SCAN+rVV10 single point with band energies, 2 runs (28 atoms, 12 k-points): 12 s (bands at 16 k-points) and 63 s (bands at 54 k-points) on 16 vCPUs.", "r²SCAN+rVV10+SOC single point with band energies (28 atoms, 8 k-points, bands at 11 k-points): 49 s on 16 vCPUs (Intel Xeon).", "Together these used 59 vCPU-minutes."]}}